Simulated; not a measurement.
{"formula": "FeCo", "space_group": "Pm-3m", "property": "shifts of the vibrations at Γ with pressure", "method": {"name": "harmonic modes at Γ, from force constants by displacements in r²SCAN, in cells with 2% less and more volume, with the shape and atoms relaxed, in the same magnetic order", "program": "The DFT code, with our own scripts for the modes and their slopes", "known_error": "In our only test on a metal, Sb, the slope was nearly twice the measured one, while in 14 insulators without moments, half of 62 measured slopes, all under 10 cm⁻¹ per GPa, were met within 0.4."}, "notes": ["A Grüneisen parameter is −d ln ν/d ln V, and a slope is that times the frequency over the bulk modulus, both at zero pressure and 0 K.", "In our tests, two codes' Grüneisen parameters differed by up to 0.15 for lines above 170 cm⁻¹, and mostly by up to 0.4 for those from 90 to 150, and none under 90 was compared.", "The k-points can move a metal's low modes far: in our tests a denser mesh raised one by half in one metal, and made a large imaginary one real in another.", "The remaining notes are on the crystal's structure and ground state.", "r²SCAN can give a metal moments that are too large, or that the real one lacks, and can choose the wrong order."], "caution": "Some of these results are doubtful; see the notes after them.", "values": {"highest_mode_slope_cm-1_per_GPa": 2.4, "highest_mode_gruneisen_parameter": 1.69, "least_gruneisen_parameter_of_modes_from_50_cm-1": 1.69, "modes": [{"frequency_cm-1": 280, "symmetry": "T1u", "allowed_in": "infrared", "gruneisen_parameter": 1.69, "slope_cm-1_per_GPa": 2.4, "kinetic_energy_and_motion": "Fe 51%, Co 49%"}], "bulk_modulus_GPa": 199}, "measured": ["Measured: bulk modulus 188 GPa (300 K)."], "structure": {"cell": {"a": 2.838}, "sites": [["Fe", "1a", 0, 0, 0], ["Co", "1b", 0.5, 0.5, 0.5]], "relaxed_in": "r²SCAN", "starting_structure": "a measured one from the Crystallography Open Database"}, "ground_state": {"method": "r²SCAN", "program": "dft", "energy_above_hull_meV_per_atom": 0, "magnetic_order": "ferromagnetic"}, "notes_on_the_results": {"notes": ["If it's really a metal, free electrons largely hide the infrared lines.", "A separate calculation of its harmonic spectrum, by frozen waves, found no imaginary mode at its own wavevectors."]}, "run_times": {"this_property": ["r²SCAN relaxation in a fixed cell, 3 runs (2 atoms, 9,826 k-points, spin-polarised, 1 step): 35 to 38 s each on 4 vCPUs, summing to 1.8 min.", "r²SCAN finite-difference Γ-point phonons with their ground state, 3 runs (2 atoms, 8,192 k-points, spin-polarised): 14 to 19 s each on 16 vCPUs (AMD EPYC), summing to 47 s.", "Together these used 20 vCPU-minutes."]}}